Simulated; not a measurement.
{"formula": "CoNi2Cu2", "space_group": "P-3m1", "property": "optical response and colour of a metal", "method": {"name": "r²SCAN", "program": "dft", "known_error": "In our tests on 21 metals, its reflectance near 633 nm missed the measured one by 4 percentage points in the median, but by 19 to 28 in copper, TiN and AuAl₂, and in an earlier test by 38 in VN."}, "notes": ["The spectrum is that of independent particles, without local fields or spin–orbit coupling. The free electrons' damping isn't calculated, but taken as 0.1 eV. The transitions between bands are smeared by 0.1 eV, and their lifetimes, which would smooth peaks and dips, are left out.", "A reflectance is a flat surface's at normal incidence, and the colour is that of its mirror reflection in daylight. They and ε are means over polarisations. The film is free-standing and has that mean ε, and the sunlight is AM1.5G. The sphere is far smaller than the wavelength, and a value for a range is a mean over photon energy.", "r²SCAN puts the filled d bands of Cu too high, so any transitions from them begin too low, in a true metal by some tenths of an eV. These are the figures of the magnetic order that is given, and can change much with that order. The plasma energy and colour can be far off if the moments are false.", "The lowest plasmon is taken as the first energy at which ε₁ rises through zero with an ε₂ under 2, or under 5 if that zero is sharp.", "The remaining notes are on the crystal's structure and ground state.", "r²SCAN puts the magnetic metals Cr, Fe and Co too low in energy beside many of their compounds, so one that has been made can seem unstable, most of all where that element is among its competing phases.", "r²SCAN can give a metal moments that are too large, or that the real one lacks, and can choose the wrong order."], "caution": "The crystal's structure or ground state is in some doubt; see the notes after the results.", "values": {"unscreened_plasma_energy_of_free_electrons_eV": 7.02, "least_unscreened_plasma_energy_over_polarisations_eV": 6.27, "polarisation_of_plasmon_and_onset": "across c", "lowest_plasmon_eV": null, "interband_onset_eV": null, "reflectance_percent": {"450 nm": 61, "550 nm": 65, "633 nm": 68, "650 nm": 69}, "permittivity_at_633_nm": {"ε1": -12, "ε2": 18}, "interband_ε2": {"0.5 eV": 61, "0.75 eV": 37, "1 eV": 34, "1.25 eV": 26, "1.5 eV": 23, "2 eV": 17, "3 eV": 12, "5 eV": 4.3}, "plasmonic_quality_−ε1/ε2_at_633_nm": 0.68, "colour_CIELAB": {"L*": 84, "a*": 1, "b*": 3, "C*": 3}, "sunlight_absorbed_by_an_opaque_piece_percent": 27, "daylight_through_a_10_nm_film_percent": 24, "width_of_hyperbolic_range_eV": 0.0, "absorption_of_a_small_sphere_in_water_um2_per_um3": {"400 to 700 nm": 16, "700 to 1350 nm": 3.5}, "mean_interband_ε2_from_800_to_2500_nm": 33}, "structure": {"cell": {"a": 2.478, "c": 10.25}, "sites": [["Co", "1a", 0, 0, 0], ["Ni", "2d", "1/3", "2/3", 0.1949], ["Cu", "2d", "1/3", "2/3", 0.6024]], "relaxed_in": "r²SCAN", "starting_structure": "a calculated one from the Alexandria database"}, "ground_state": {"method": "r²SCAN", "program": "dft", "energy_above_hull_meV_per_atom": 36, "magnetic_order": "ferromagnetic", "kind_of_order_is_decided_in_this_method": false}, "notes_on_the_results": {"notes": ["The free electrons' plasma energy is 7.02 eV (7.4 across c and 6.3 along c). The plasmon is given for light polarised across c, where the crystal conducts best. That polarisation's ε₁ first rises through zero at 9.64 eV, but with an ε₂ of 2.4 that is too damped to count as a plasmon. With such a loss a zero counts only if its width is under a fifth of its energy, and this one's width is more than that energy. That polarisation has no plasmon up to 24 eV.", "Up to 8 eV, the mean ε₂ of the transitions between bands has a local peak of 5.5 at 5.7 eV. For light polarised across c, the ε₂ of the transitions between bands is already over 1 at 0.3 eV, the lowest energy that is looked at, so no onset is given.", "At 633 nm, depending on the polarisation, it reflects 66% across c and 71% along c, a contrast of 5 points.", "Between 0.5 and 5 eV, a small sphere of it in water absorbs with its most prominent peak at 4.64 eV, where its cross-section for each volume is 106 μm² per μm³ and ε is −2.3 + 4.1i for the polarisation that absorbs most. The sphere's plasmon needs ε₁ near −3.5 and a small ε₂.", "From 5.10 eV to 5.24 eV, ε₁ is negative for one polarisation and positive for another. But to count as hyperbolic it has to be larger in size than ε₂ in both, and no such range is 0.05 eV wide. Within that stretch it comes nearest at 5.16 eV, where ε is −0.82 + 4.8i across c and 0.14 + 5.0i along c.", "The remaining notes are on the crystal's structure and ground state.", "The magnetic order is undecided, since the lowest states are too close to rank with confidence."]}, "run_times": {"this_property": ["r²SCAN single point with independent-particle optics (5 atoms, 1,764 k-points, 882-point k-mesh for the optics, 84 bands, k·p interpolation between the k-points, spin-polarised): 2.0 min on 4 vCPUs (AMD EPYC)."]}}